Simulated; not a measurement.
{"formula": "CaYNi2Ge4", "space_group": "Amm2", "property": "optical response and colour of a metal", "method": {"name": "r²SCAN", "program": "dft", "known_error": "In our tests on 21 metals, its reflectance near 633 nm missed the measured one by 4 percentage points in the median, but by 19 to 28 in copper, TiN and AuAl₂, and in an earlier test by 38 in VN."}, "notes": ["The spectrum is that of independent particles, without local fields or spin–orbit coupling. The free electrons' damping isn't calculated, but taken as 0.1 eV. The transitions between bands are smeared by 0.1 eV, and their lifetimes, which would smooth peaks and dips, are left out.", "A reflectance is a flat surface's at normal incidence, and the colour is that of its mirror reflection in daylight. They and ε are means over polarisations. The film is free-standing and has that mean ε, and the sunlight is AM1.5G. The sphere is far smaller than the wavelength, and a value for a range is a mean over photon energy. The dip is the lowest clear local minimum from 390 to 750 nm, and its place is only rough.", "The lowest plasmon is taken as the first energy at which ε₁ rises through zero with an ε₂ under 2, or under 5 if that zero is sharp. The strongest peak of energy loss can lie far higher. Over 8 eV ε₁ often grazes zero, so the plasmon can be many eV wide, and another zero could have counted. Its energy hasn't been tested against measurement."], "values": {"unscreened_plasma_energy_of_free_electrons_eV": 4.77, "least_unscreened_plasma_energy_over_polarisations_eV": 3.57, "polarisation_of_plasmon_and_onset": "along a", "lowest_plasmon_eV": 15.91, "interband_onset_eV": null, "reflectance_percent": {"450 nm": 41, "550 nm": 44, "633 nm": 43, "650 nm": 43}, "permittivity_at_633_nm": {"ε1": 3.0, "ε2": 13}, "dip_in_reflectance": {"wavelength_nm": 460, "reflectance_percent": 41}, "interband_ε2": {"0.5 eV": 45, "0.75 eV": 32, "1 eV": 24, "1.25 eV": 16, "1.5 eV": 13, "2 eV": 13, "3 eV": 13, "5 eV": 9.5}, "colour_CIELAB": {"L*": 72, "a*": -1, "b*": 2, "C*": 3}, "sunlight_absorbed_by_an_opaque_piece_percent": 46, "daylight_through_a_10_nm_film_percent": 33, "width_of_hyperbolic_range_eV": 0.0, "absorption_of_a_small_sphere_in_water_um2_per_um3": {"400 to 700 nm": 16, "700 to 1350 nm": 8.7}, "mean_interband_ε2_from_800_to_2500_nm": 25}, "structure": {"cell": {"a": 4.069, "b": 4.142, "c": 16.973}, "sites": [["Ca", "2a", 0, 0, 0], ["Y", "2b", 0.5, 0, 0.2183], ["Ni", "2a", 0, 0, 0.7843], ["Ni", "2b", 0.5, 0, 0.4271], ["Ge", "2a", 0, 0, 0.3573], ["Ge", "2a", 0, 0, 0.6501], ["Ge", "2b", 0.5, 0, 0.5643], ["Ge", "2b", 0.5, 0, 0.8565]], "relaxed_in": "r²SCAN", "starting_structure": "a calculated one from the Open Quantum Materials Database"}, "ground_state": {"method": "r²SCAN", "program": "dft", "energy_above_hull_meV_per_atom": 0, "magnetic_order": "none"}, "notes_on_the_results": {"notes": ["The free electrons' plasma energy is 4.77 eV (5.5 along a, 5.0 along b and 3.6 along c). The plasmon is given for light polarised along a, where the crystal conducts best. That polarisation's ε₁ first rises through zero at 1.91 eV, but with an ε₂ of 11 that is too damped to count as a plasmon. The lowest zero that is sharp, or has little loss, is the plasmon at 15.91 eV.", "For light polarised along a, the ε₂ of the transitions between bands is already over 1 at 0.3 eV, the lowest energy that is looked at, so no onset is given. A clear window, in which it stays under 1 just above the plasmon, is looked for only where the plasmon lies under 5 eV.", "At 633 nm, depending on the polarisation, it reflects 42% along a, 43% along b and 44% along c, a contrast of 2 points.", "The absorption of a small sphere of it in water has no strong, clear peak between 0.5 and 5 eV, but rises to 55 μm² per μm³ by 5 eV. The sphere's plasmon needs ε₁ near −3.5 and a small ε₂.", "From 3.70 eV to 4.80 eV, ε₁ is negative for one polarisation and positive for another, and that is the widest of several such stretches. But to count as hyperbolic it has to be larger in size than ε₂ in both, and no such range is 0.05 eV wide. Within that stretch it comes nearest at 4.34 eV, where ε is −0.15 + 12i along a, 3.1 + 12i along b and −2.7 + 10i along c."]}, "run_times": {"this_property": ["r²SCAN single point with independent-particle optics (8 atoms, 432 k-points, 216-point k-mesh for the optics, 121 bands, k·p interpolation between the k-points): 2.1 min on 4 vCPUs (AMD EPYC)."]}}